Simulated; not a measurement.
{"formula": "In2WO4", "space_group": "P-3m1", "property": "band gap", "method": {"name": "HSE06, without phonons or spin–orbit coupling, but for the values that name the coupling", "program": "dft", "known_error": "In our tests on 25 oxides of early transition metals to which it gave 2 to 4 eV, HSE06 missed the measured gap, mostly an edge of absorption, by 0.4 eV on average, and was usually too wide."}, "notes": ["HSE06's band edges were sought on its k-mesh, at points where the ground state's bands lie at or near their edges, and where its own levels pointed to a narrower gap. So a place that symmetry doesn't fix is usually taken from those bands, and is only rough.", "Coordinates of k are in the reciprocal axes of the conventional cell."], "caution": "The crystal's structure or ground state is in some doubt; see the notes after the results.", "values": {"band_gap_eV": 2.74, "gap_type": "indirect", "valence_top_at": "Γ", "conduction_bottom_at": "L", "least_direct_gap_eV": 3.24, "least_direct_gap_at": "near k = (0.48, 0, 0.29)", "band_gap_with_spin_orbit_eV": 2.72}, "structure": {"cell": {"a": 6.162, "c": 8.229}, "sites": [["In", "1a", 0, 0, 0], ["In", "1b", 0, 0, 0.5], ["In", "2d", "1/3", "2/3", 0.1839], ["W", "2d", "1/3", "2/3", 0.6731], ["O", "2d", "1/3", "2/3", 0.454], ["O", "6i", 0.1766, 0.8234, 0.7461]], "relaxed_in": "r²SCAN+U (U = 3 eV on W)", "starting_structure": "a guess, made by putting other elements into another crystal's structure, and relaxing or resizing it with learned potentials"}, "ground_state": {"method": "r²SCAN+U", "program": "dft", "energy_above_hull_meV_per_atom": 228, "band_gap_eV": 2.3, "band_gap_with_spin_orbit_eV": 2.27, "magnetic_order": "none"}, "notes_on_the_results": {"notes": ["The gap with spin–orbit coupling is HSE06's, less the 0.02 eV that the coupling takes from the gap in r²SCAN on this structure.", "The remaining notes are on the crystal's structure and ground state.", "The lowest calculated mixture of competing phases rests on the fitted energy of W, with which that metal's compounds are usually off by 0.1 eV for each of its atoms, and seldom by over 0.3. Alloys and other metal-rich compounds of W are left out in r²SCAN+U, and one of them might lower the mixture."]}, "run_times": {"this_property": ["HSE06 single point with band energies (14 atoms, 36 k-points, bands at 4 k-points): 18 s on 16 vCPUs (AMD EPYC).", "r²SCAN single point, 2 runs (14 atoms): 7 s (36 k-points) and 13 s (144 k-points) on 4 vCPUs (AMD EPYC).", "r²SCAN single point with band energies, 3 runs (14 atoms, 36 k-points): from 13 s (bands at 33 k-points) to 16 s (bands at 46 k-points) on 4 vCPUs (AMD EPYC), summing to 44 s.", "r²SCAN+SOC single point with band energies (14 atoms, 36 k-points, with a search for the band edges over many further k-points): 12 s on 16 vCPUs (AMD EPYC).", "Together these used 12 vCPU-minutes.", "Of these, the runs added for a hybrid functional (methods run: HSE06) used 4.8 vCPU-minutes.", "Of these, the runs added for a study of the band edges with spin–orbit coupling (methods run: r²SCAN, r²SCAN+SOC) used 7.5 vCPU-minutes.", "A calculation may also rest on runs that weren't added for it."]}}